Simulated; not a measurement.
{"material": "5 layers of BN, stacked as Ab Bc Ca Ac Cb", "series": ["5 layers of BN: the stacking changes"], "method": "Plane-wave PAW DFT in VASP, with static nuclei and a dipole correction, for a free-standing stack. It's relaxed in r²SCAN+rVV10 at 550 eV and 15×15 k-points, and again in each of rev-vdW-DF2, optB86b-vdW and LDA, on that method's own lattice. The lattice is the lone layer's. HSE06-D3(BJ) gives single points on the r²SCAN+rVV10 structures, at 450 eV and 12×12 k-points. Levels are generalised Kohn–Sham ones, on the mesh and the lines of symmetry, or for HSE06 on its mesh and at the main method's edges and valleys. Spin–orbit coupling is left out unless it's named, and starts with spin were tried in r²SCAN+rVV10. Each layer's type of structure is assumed, and it may never have been made in that form. The stacking is chosen, and keeps its threefold symmetry. It needn't be the lowest. The FFT grids are set by hand, so that compared runs share them, and VASP warns wherever one is under its accurate size.", "definitions": "A stacking's letters are its planes' sites from the bottom, with capitals for the anions and a space between layers. Two layers are parallel if the sites run the same way from the first plane of each to its second. The binding energy is against the layers alone on the same lattice, per area of one interface, and a spacing is between the facing planes of atoms. The potential's step is the electrostatic potential in the vacuum above less that below, and so is positive where the dipole points up. An electron's vacuum level is that much higher below than above. The polarisation is the dipole per area, which is ε₀ times the step. The moved electrons are those that cross the middle of a gap as the layers are put together.", "known_errors": ["Against measurements, r²SCAN+rVV10's mean absolute error, as a share of their mean, is 16% for the steps of BN's and four dichalcogenides' parallel stacks of 2 to 6 layers (chiefly Wang et al., arXiv:2108.07659, and Cao et al., arXiv:2407.20303; 14 values, mostly too low; 18% in changes between like cases, with 13 of 16 the right way; mark met); 0.3% for hexagonal layers' lattice constants, against their bulk crystals' (11 values, mostly too high; 2.2% in changes between like cases, with 53 of 53 the right way; mark met); 1.6% for the distances between layers' middles, against their bulk crystals' (13 values, mostly too high; 3.4% in changes between like cases, with 67 of 67 the right way; mark met). The marks are our own, and were set beforehand.", "r²SCAN+rVV10's steps are 10% off measured ones in bilayers and 20% in thicker stacks, for BN and dichalcogenides. It puts MoS₂'s above those of WS₂, MoSe₂ and WSe₂, where the one study of all four puts it lowest.", "The LDA has no long-range dispersion. Its binding energies in an early sample of bilayers differ from r²SCAN+rVV10's by 34% (144 cases, mostly below, and 50% at worst).", "Band edges and gaps weren't checked against measurements. These methods' gaps, HSE06's included, are usually under a free layer's quasiparticle gap."], "layers": [{"layer": "BN", "structure": "a flat honeycomb", "r²SCAN+rVV10": {"own_lattice_constant_A": 2.498, "strain_percent": 0.0, "size_of_its_own_step_V": 0.0}}], "each_layer_against_the_one_below": ["parallel", "parallel", "antiparallel", "parallel"], "lattice_constant_A": {"r²SCAN+rVV10": 2.498, "rev-vdW-DF2": 2.509, "optB86b-vdW": 2.51, "LDA": 2.489}, "binding_energy_meV_per_A2": {"r²SCAN+rVV10": 21.47, "LDA": 10.22}, "spacings_from_the_bottom_A": {"r²SCAN+rVV10": [3.277, 3.265, 3.273, 3.275], "rev-vdW-DF2": [3.272, 3.262, 3.275, 3.269], "optB86b-vdW": [3.258, 3.251, 3.263, 3.255], "LDA": [3.227, 3.234, 3.254, 3.223]}, "potential's_step_mV": {"r²SCAN+rVV10": 364.9, "rev-vdW-DF2": 417.8, "optB86b-vdW": 432.7, "LDA": 449.7, "HSE06-D3(BJ)": 346.4}, "methods_agree_on_its_sign": "yes", "polarisation_pC_per_m": {"r²SCAN+rVV10": 3.231, "rev-vdW-DF2": 3.699, "optB86b-vdW": 3.831, "LDA": 3.982, "HSE06-D3(BJ)": 3.067}, "rise_of_the_mean_potential_at_the_atoms_from_each_layer_to_the_next_mV": {"r²SCAN+rVV10": [143.1, 125.3, 2.8, 91.1], "rev-vdW-DF2": [162.9, 141.0, 5.1, 105.0], "rev-vdW-DF2 with spin–orbit coupling": [163.0, 141.0, 5.1, 105.0], "optB86b-vdW": [163.1, 145.2, 5.8, 114.6], "LDA": [163.6, 145.7, 7.0, 129.4], "HSE06": [133.5, 117.7, 3.1, 89.9]}, "electrons_moved_up_across_each_gap_1e12_per_cm2": {"r²SCAN+rVV10": [-3.27, -3.23, 0.02, -2.96]}, "gap_eV": {"r²SCAN+rVV10": 4.615, "rev-vdW-DF2": 3.963, "rev-vdW-DF2 with spin–orbit coupling": 3.963, "optB86b-vdW": 3.97, "LDA": 3.826, "HSE06": 5.36}, "valence_and_conduction_edges_against_the_vacuum_above_eV": {"r²SCAN+rVV10": [-5.729, -1.113], "rev-vdW-DF2": [-5.62, -1.657], "rev-vdW-DF2 with spin–orbit coupling": [-5.62, -1.657], "optB86b-vdW": [-5.575, -1.605], "LDA": [-5.687, -1.861], "HSE06": [-6.277, -0.917]}, "their_places": {"r²SCAN+rVV10": ["K, with 100%, 0%, 0%, 0% and 0% on the layers from the bottom", "M, with 3%, 16%, 36%, 34% and 11% on the layers from the bottom"], "rev-vdW-DF2 with spin–orbit coupling": ["K, with 100%, 0%, 0%, 0% and 0% on the layers from the bottom", "M, with 2%, 13%, 35%, 36% and 13% on the layers from the bottom"], "HSE06": ["K, with 100%, 0%, 0%, 0% and 0% on the layers from the bottom", "M, with 3%, 16%, 35%, 34% and 11% on the layers from the bottom"]}, "r²SCAN+rVV10_structure": {"cell_A": [[2.1632, -1.2489, 0.0], [2.1632, 1.2489, 0.0], [0.0, 0.0, 27.0]], "fractional_positions": {"N": "0.0000 0.0000 0.2576; 0.3333 0.3333 0.3790; 0.6667 0.6667 0.4999; 0.0000 0.0000 0.6211; 0.6667 0.6667 0.7424", "B": "0.3333 0.3333 0.2576; 0.6667 0.6667 0.3790; 0.0000 0.0000 0.4999; 0.6667 0.6667 0.6211; 0.3333 0.3333 0.7424"}}, "run_times": ["r²SCAN+rVV10 relaxation in VASP, 3 runs (2 atoms): 38 to 86 s each on 8 vCPUs (AMD EPYC).", "r²SCAN+rVV10 relaxation in VASP (10 atoms): 568 s on 16 vCPUs (AMD EPYC).", "r²SCAN+rVV10 single point and bands in VASP (10 atoms): 140 s on 32 vCPUs (AMD EPYC).", "rev-vdW-DF2 relaxation in VASP, 3 runs (2 to 10 atoms): 40 to 494 s each on 8 vCPUs (AMD EPYC).", "rev-vdW-DF2 single point and bands in VASP (10 atoms): 91 s on 16 vCPUs (AMD EPYC).", "rev-vdW-DF2 single point and bands with spin–orbit coupling in VASP (10 atoms): 260 s on 32 vCPUs (Intel Xeon).", "optB86b-vdW relaxation in VASP, 3 runs (2 to 10 atoms): 53 to 334 s each on 8 vCPUs (AMD EPYC).", "optB86b-vdW single point and bands in VASP (10 atoms): 81 s on 16 vCPUs (AMD EPYC).", "LDA relaxation in VASP, 3 runs (2 to 10 atoms): 17 to 207 s each on 8 vCPUs (AMD EPYC).", "LDA single point and bands in VASP (10 atoms): 67 s on 16 vCPUs (Intel Xeon).", "r²SCAN+rVV10 single points with spin in VASP (10 atoms): 448 s on 16 vCPUs (AMD EPYC).", "r²SCAN+rVV10 single points of the layers, together and alone, in VASP (10 atoms): 273 s on 16 vCPUs (AMD EPYC).", "HSE06-D3(BJ) single point in VASP (10 atoms): 953 s on 32 vCPUs (AMD EPYC)."]}